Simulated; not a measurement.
{"series": "Fluorite oxides with 2 Ce on cation sites, in a cell of 32 formula units, as a (111) film at +1% strain", "what_changes": "the host", "about": "These values are gathered from the members' own records, and the series may have further members that aren't given here. A pair of members is compared in the methods that have both. The methods disagree on it if two put it in opposite orders, each by more than any stated margin, and it's otherwise too close to tell if one is within that margin. Signs are counted likewise. A percentage is null where the mean size is within the margin. Agreement between methods doesn't show that they're right.", "quantities": [{"quantity": "the monoclinic (P2₁/c) phase's energy over that of the polar phase in the film's named orientation, in meV per formula unit"}, {"quantity": "the tetragonal (P4₂/nmc) phase's energy over that of the polar phase in the film's named orientation, in meV per formula unit"}, {"quantity": "the best-oriented polar phase's energy over that of the polar phase in the film's named orientation, in meV per formula unit"}, {"quantity": "the polar phase's gap, in eV", "methods_and_checks": ["DFT, from structures that the learned potential PET-MAD proposed. Each semilocal functional has its own relaxations, and any other method is a single point on those of r²SCAN+rVV10. A film is a bulk cell, strained from its own composition's stress-free polar phase. The gap counts a defect's level. The nearest checks against measurements follow. The HSE06 gap, against a film of Hf0.5Zr0.5O2: 6% too high on 1 value (mark 10%). This met our marks."], "members": [{"member": "Hf0.5Zr0.5O2"}, {"member": "HfO2"}, {"member": "ZrO2"}], "agreement": {"margin": 0.03, "all methods": {"on_each_member's_sign": {"agree": 3, "disagree": 0}, "on_each_pair's_order": {"agree": 0, "disagree": 0, "too_close_to_tell": 3}}}}, {"quantity": "the barrier to uniform reversal by the tetragonal structure, in meV per formula unit"}, {"quantity": "the barrier to uniform reversal across the cation planes, in meV per formula unit"}, {"quantity": "the barrier on the lowest free path found, in meV per formula unit"}, {"quantity": "the polarisation that reverses by the tetragonal structure, in μC/cm²", "methods_and_checks": ["DFT, from structures that the learned potential PET-MAD proposed. Each semilocal functional has its own relaxations, and any other method is a single point on those of r²SCAN+rVV10. A film is a bulk cell, strained from its own composition's stress-free polar phase. The nearest checks against measurements follow, for r²SCAN+rVV10. The polarisation by the tetragonal route, against spontaneous ones inferred from Y-doped HfO2 films: 12% off on 3 values (mark 20%). This met our marks. That polarisation, against √3 times the remanent one of (111) HfO2 films with Ce, Y or Zr: 2.1 times as large on 5 values (mark 20%); the changes are 46% off; 2 of 2 go the right way. This missed our marks. A remanent value counts only the part of a film that is polar and switches."], "members": [{"member": "Hf0.5Zr0.5O2"}, {"member": "HfO2"}, {"member": "ZrO2"}], "agreement": {"margin": 0.3, "all methods": {"on_each_member's_sign": {"agree": 3, "disagree": 0}, "on_each_pair's_order": {"agree": 2, "disagree": 0, "too_close_to_tell": 1}}}}, {"quantity": "the polarisation that reverses across the cation planes, in μC/cm²", "methods_and_checks": ["DFT, from structures that the learned potential PET-MAD proposed. Each semilocal functional has its own relaxations, and any other method is a single point on those of r²SCAN+rVV10. A film is a bulk cell, strained from its own composition's stress-free polar phase. The nearest checks against measurements follow, for r²SCAN+rVV10. The polarisation by the tetragonal route, against spontaneous ones inferred from Y-doped HfO2 films: 12% off on 3 values (mark 20%). This met our marks. That polarisation, against √3 times the remanent one of (111) HfO2 films with Ce, Y or Zr: 2.1 times as large on 5 values (mark 20%); the changes are 46% off; 2 of 2 go the right way. This missed our marks. A remanent value counts only the part of a film that is polar and switches."], "members": [{"member": "Hf0.5Zr0.5O2"}, {"member": "HfO2"}, {"member": "ZrO2"}], "agreement": {"margin": 0.3, "all methods": {"on_each_member's_sign": {"agree": 3, "disagree": 0}, "on_each_pair's_order": {"agree": 2, "disagree": 0, "too_close_to_tell": 1}}}}]}